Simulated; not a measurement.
{"formula": "Ti2SnC", "space_group": "P6_3/mmc", "property": "the elastic constants, and the bulk, shear and Young's moduli, in a hybrid", "method": {"name": "small strains in a hybrid, starting from the crystal as relaxed in r²SCANh", "program": "dft", "run_in": "r²SCANh", "as_run": ["The DFT code strained the relaxed crystal in r²SCANh. Its stresses are corrected for a coarse k-mesh by runs of r²SCAN. r²SCAN has next to no gap there, so a second coarse mesh checks that correction. With unscreened exchange a metal's shear constants may be further off."], "in_general": "The crystal is strained slightly along each independent direction, in the hybrid that relaxed it and its own magnetic order. Each cell's atoms are relaxed on a coarse k-mesh, and r²SCAN's change of stress on a fine one corrects for that, except in a magnetic or correlated insulator, or where a strain nearly closes r²SCAN's gap. The moduli are Hill's means at 0 K. The DFT code relaxes the crystal and each strained cell's atoms, and gives the stresses. Our own scripts combine them and fit the constants.", "caveats": ["Those differ slightly, which adds to the error of any difference between the runs, and can by itself fail a check."]}, "caution": "Some of these results are doubtful; see the notes after them.", "values": {"bulk_modulus_in_GPa": 148, "shear_modulus_in_GPa": 103, "Young's_modulus_in_GPa": 251}, "structure": {"cell": {"a": 3.148, "c": 13.781}, "sites": [["Ti", "4f", "1/3", "2/3", 0.5802], ["Sn", "2c", "1/3", "2/3", 0.25], ["C", "2a", 0, 0, 0]], "relaxed_in": "r²SCANh", "starting_structure": "a calculated one from the Materials Project"}, "notes_on_the_results": {"notes": ["The DFT code strained the relaxed crystal in r²SCANh. Its stresses are corrected for a coarse k-mesh by runs of r²SCAN. r²SCAN has next to no gap there, so a second coarse mesh checks that correction. With unscreened exchange a metal's shear constants may be further off.", "Elastic constants in GPa (atoms relaxed under strains of about 2%, x along a and y in the plane of a and b): C₁₁ = 289, C₁₂ = 91.2, C₁₃ = 70.8, C₃₃ = 288, C₄₄ = 103.", "A polycrystal, by Hill's mean: bulk modulus 148 GPa, shear modulus 103 GPa, Young's modulus 251 GPa, Poisson's ratio 0.22.", "With 243 k-points on the coarse mesh in place of 128, the bulk and shear moduli are 148 and 103 GPa, and single strains' stiffnesses move by up to 1%.", "Held at r²SCANh's lattice and not its own, and with its atoms relaxed, r²SCAN gives a bulk modulus of 150 GPa and a shear modulus of 102 GPa."], "on_the_method": {"caveats": ["With 243 k-points on the coarse mesh in place of 128, the bulk and shear moduli are 148 and 103 GPa, and single strains' stiffnesses move by up to 1%."]}}, "run_times": {"this_calculation": ["r²SCAN relaxation in a fixed cell for the elastic constants, 5 runs (8 atoms, 2,205 k-points): from 12 s (3 steps) to 1.8 min (4 steps) on 16 vCPUs (AMD EPYC), summing to 3.7 min.", "r²SCANh relaxation in a fixed cell for the elastic constants, 4 runs (8 atoms, 128 k-points): from 62 s (4 steps) to 2.4 min (5 steps) on 16 vCPUs (AMD EPYC), summing to 6.9 min.", "r²SCAN single point for the elastic constants, 8 runs (8 atoms): from 4 s (128 k-points) to 10 s (243 k-points) on 4 vCPUs, summing to 54 s.", "r²SCAN single point for the elastic constants, 2 runs (8 atoms, 2,205 k-points): 17 to 18 s each on 4 vCPUs (Intel Xeon).", "r²SCAN single point for the elastic constants, 2 runs (8 atoms, 2,205 k-points): 25 to 32 s each on 16 vCPUs (Intel Xeon).", "r²SCANh single point for the elastic constants, 4 runs (8 atoms, 243 k-points): 27 to 66 s each on 16 vCPUs (AMD EPYC), summing to 3.1 min.", "Together these used 4.0 vCPU-hours."]}}